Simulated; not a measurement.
{"material": "amorphous Nd₂O₃ on GaN", "family": "amorphous insulators on GaN and silicon carbide", "design": {"channel": "GaN", "host": "Nd", "guest": null, "share": 0.5, "nitrogen": 0}, "what": "one cell of amorphous Nd₂O₃", "formula": "Nd38O57", "method": "Quenched from the melt with the learned potential PET-MAD, which also gave the vibrations, and relaxed with its cell in r²SCAN (our DFT code). The gap with vibrations is from one snapshot, so its difference from the gap at rest is noisy. A gap is at Γ. It passes over one filled level for every 20 anions, and up to as many empty ones that are spread over fewer than ten atoms. The optical permittivity is from r²SCAN in VASP.", "check_against_measurements": {"summary": "Barriers for holes were compared with 18 photoemission values from three groups, mostly of simple oxides on GaN. A change of insulator within one group's values was 0.63 eV off, against 1.03 eV for predicting no change, but among the metal oxides alone it was hardly better than predicting no change. Barriers for electrons failed the same check (1.6 eV off, no better than no change), and oxynitrides, the interface's own dipole and the other properties are unchecked.", "properties": {"barrier for holes": {"bar": "missed, with an error in a change of 0.63 eV, where 0.5 was allowed and predicting no change gives 1.03", "least_change_taken_as_resolved": "0.65 eV"}}, "failed": {"barrier for electrons": "an error in a change of 1.63 eV, against a bar of 0.50 and 1.60 for predicting no change"}}, "known_limit": "Against 12 measured cases on GaN and SiC, ten of this method's conduction edges were within about 0.8 eV, as often high as low. MgO's was about 3 eV too low, and that of an oxide of Al and Ti 1.5 eV too high. So a change in the barrier for electrons between insulators was no better than predicting none. Where our DFT code holds a lanthanide's 4f shell in the core, it uses pslibrary's PAW files with an added f projector. That projector was set by agreement with VASP, so a repeat in VASP isn't wholly independent.", "caveats": ["The learned potential treated Nd as La. DFT has Nd with its 4f shell in the core, so the edges leave out any 4f levels.", "By our own rule, a cell is partly crystallised if its cations' strongest Bragg peak is over half a perfect crystal's. Glassy ones have 0.15 to 0.4 of it, and some lie between.", "The hybrid's gaps of these glasses can miss those of real films by about 2 eV either way. Silica's is 9.9 eV against a measured 8.9 (Afanas'ev and Stesmans, 2000), and MgO's barriers on GaN are 2.3 eV for holes and 0.1 for electrons, against a measured 1.2 and 2.8 (Supardan and colleagues, 2019)."], "quench_ps": 13.8, "partly_crystallised": false, "density_g_cm3": 6.434, "optical_permittivity_zz": 4.035, "gap_ev": {"r2scan": 3.529, "hse06": 4.462, "dielectric_dependent_pbe0": 5.174, "dielectric_dependent_pbe0_with_vibrations": 4.995}, "cations": {"Nd": {"anions_around": 6.079, "median_bond_angstrom": 2.39}}, "largest_force_left_ev_angstrom": 0.055, "structure_from_learned_potential": {"lattice_angstrom": [[11.971, 0.0, 0.0], [0.0, 11.971, 0.0], [0.0, 0.0, 11.971]], "sites_fractional": [["O", 0.3214, 0.8929, 0.3613], ["Nd", 0.3832, 0.301, 0.8778], ["Nd", 0.7165, 0.7497, 0.3227], ["O", 0.8061, 0.112, 0.3534], ["Nd", 0.1753, 0.9032, 0.6367], ["Nd", 0.692, 0.5996, 0.6072], ["O", 0.5793, 0.0807, 0.5586], ["O", 0.8454, 0.3598, 0.3487], ["Nd", 0.201, 0.4764, 0.3481], ["O", 0.2636, 0.9282, 0.0524], ["Nd", 0.432, 0.9892, 0.992], ["Nd", 0.9676, 0.8709, 0.1185], ["Nd", 0.4524, 0.7471, 0.7692], ["O", 0.1965, 0.7295, 0.5566], ["O", 0.8445, 0.4693, 0.0076], ["Nd", 0.4416, 0.4454, 0.6448], ["O", 0.63, 0.9217, 0.3586], ["Nd", 0.1613, 0.2261, 0.6903], ["Nd", 0.6832, 0.8799, 0.9027], ["O", 0.9017, 0.7202, 0.2585], ["O", 0.7727, 0.2054, 0.1268], ["O", 0.6622, 0.7831, 0.7258], ["O", 0.8587, 0.6087, 0.7284], ["O", 0.8612, 0.8281, 0.8785], ["Nd", 0.89, 0.7968, 0.6843], ["O", 0.5374, 0.2081, 0.3398], ["Nd", 0.1868, 0.7957, 0.9142], ["Nd", 0.156, 0.5644, 0.7048], ["Nd", 0.4302, 0.2599, 0.179], ["O", 0.4446, 0.8639, 0.5963], ["O", 0.6063, 0.4305, 0.518], ["Nd", 0.9353, 0.2212, 0.2377], ["O", 0.711, 0.5651, 0.2802], ["Nd", 0.3511, 0.2553, 0.4645], ["Nd", 0.6948, 0.0435, 0.204], ["O", 0.7677, 0.9021, 0.098], ["Nd", 0.8933, 0.5212, 0.2384], ["O", 0.0105, 0.5348, 0.4112], ["O", 0.8176, 0.2376, 0.588], ["Nd", 0.4641, 0.0196, 0.3702], ["O", 0.0713, 0.4214, 0.1912], ["O", 0.3178, 0.8995, 0.8031], ["O", 0.5183, 0.7858, 0.954], ["O", 0.271, 0.0886, 0.5524], ["Nd", 0.4604, 0.5849, 0.0542], ["Nd", 0.4128, 0.0504, 0.6892], ["O", 0.58, 0.6822, 0.4642], ["O", 0.0301, 0.3831, 0.6827], ["O", 0.0506, 0.2153, 0.8784], ["O", 0.367, 0.3829, 0.309], ["O", 0.2833, 0.6627, 0.0486], ["Nd", 0.1551, 0.0329, 0.3483], ["O", 0.2703, 0.398, 0.7447], ["Nd", 0.9336, 0.3623, 0.8405], ["Nd", 0.1633, 0.5115, 0.0381], ["O", 0.0721, 0.7738, 0.753], ["O", 0.0431, 0.7057, 0.0366], ["O", 0.0519, 0.962, 0.9544], ["O", 0.2823, 0.144, 0.8115], ["O", 0.8037, 0.2154, 0.8597], ["O", 0.546, 0.5749, 0.728], ["O", 0.8036, 0.769, 0.5072], ["O", 0.5051, 0.0369, 0.1648], ["Nd", 0.533, 0.5092, 0.3389], ["Nd", 0.6946, 0.3415, 0.0187], ["O", 0.4503, 0.6547, 0.2312], ["Nd", 0.1637, 0.1074, 0.0105], ["Nd", 0.692, 0.2629, 0.4387], ["Nd", 0.9778, 0.3594, 0.5001], ["O", 0.0419, 0.9194, 0.4915], ["Nd", 0.9274, 0.0538, 0.8363], ["O", 0.1844, 0.3435, 0.4971], ["O", 0.5541, 0.4211, 0.135], ["O", 0.3114, 0.1444, 0.3098], ["Nd", 0.3706, 0.7232, 0.4639], ["O", 0.3367, 0.4287, 0.0252], ["O", 0.0394, 0.0594, 0.6833], ["Nd", 0.6592, 0.1862, 0.7325], ["O", 0.2899, 0.6476, 0.8027], ["O", 0.0595, 0.5219, 0.8759], ["O", 0.7978, 0.9895, 0.6882], ["Nd", 0.9038, 0.0621, 0.5237], ["O", 0.3539, 0.1684, 0.025], ["O", 0.1018, 0.862, 0.2587], ["Nd", 0.6421, 0.8971, 0.567], ["O", 0.4534, 0.2496, 0.6624], ["O", 0.5645, 0.0329, 0.8347], ["Nd", 0.2798, 0.7892, 0.1987], ["O", 0.212, 0.6633, 0.3273], ["O", 0.3656, 0.5298, 0.4897], ["Nd", 0.9052, 0.6377, 0.9192], ["O", 0.0553, 0.0829, 0.1744], ["O", 0.0233, 0.1779, 0.4165], ["Nd", 0.0431, 0.7385, 0.4025], ["O", 0.5777, 0.3119, 0.868]]}, "structure_after_r2scan": {"lattice_angstrom": [[11.402, -0.23, 0.311], [-0.23, 11.939, 0.904], [0.311, 0.904, 12.203]], "sites_fractional": [["O", 0.3221, 0.8989, 0.3528], ["Nd", 0.3812, 0.3413, 0.8938], ["Nd", 0.6601, 0.7574, 0.2623], ["O", 0.816, 0.1134, 0.3719], ["Nd", 0.2293, 0.8707, 0.6009], ["Nd", 0.7021, 0.6084, 0.5939], ["O", 0.5858, 0.0827, 0.5486], ["O", 0.8548, 0.3608, 0.3831], ["Nd", 0.1809, 0.506, 0.3732], ["O", 0.3187, 0.9367, 0.0327], ["Nd", 0.4686, 0.0762, 0.9781], ["Nd", 0.935, 0.8155, 0.092], ["Nd", 0.4492, 0.7145, 0.737], ["O", 0.2909, 0.6778, 0.6136], ["O", 0.7861, 0.4247, 0.9222], ["Nd", 0.4289, 0.4379, 0.6044], ["O", 0.6183, 0.9381, 0.3317], ["Nd", 0.1734, 0.2472, 0.7205], ["Nd", 0.6742, 0.8599, 0.847], ["O", 0.8656, 0.7314, 0.2699], ["O", 0.8316, 0.2463, 0.1224], ["O", 0.657, 0.771, 0.6948], ["O", 0.8759, 0.6075, 0.7083], ["O", 0.8557, 0.7999, 0.8887], ["Nd", 0.9161, 0.7983, 0.6751], ["O", 0.5316, 0.2635, 0.3357], ["Nd", 0.224, 0.813, 0.9056], ["Nd", 0.1564, 0.569, 0.7478], ["Nd", 0.3907, 0.2864, 0.1798], ["O", 0.4569, 0.8605, 0.555], ["O", 0.6149, 0.4235, 0.5104], ["Nd", 0.9629, 0.253, 0.2664], ["O", 0.6864, 0.5678, 0.2514], ["Nd", 0.2591, 0.2363, 0.449], ["Nd", 0.7366, 0.0597, 0.2005], ["O", 0.7581, 0.9005, 0.1168], ["Nd", 0.8789, 0.5368, 0.2675], ["O", 0.9776, 0.5619, 0.4332], ["O", 0.8197, 0.2308, 0.6042], ["Nd", 0.4562, 0.039, 0.3907], ["O", 0.0601, 0.4382, 0.2304], ["O", 0.3337, 0.8944, 0.7563], ["O", 0.5288, 0.7287, 0.9165], ["O", 0.3052, 0.0506, 0.5293], ["Nd", 0.438, 0.6044, 0.0551], ["Nd", 0.422, 0.0714, 0.6805], ["O", 0.6024, 0.7062, 0.4525], ["O", 0.0137, 0.367, 0.7362], ["O", 0.078, 0.1714, 0.8934], ["O", 0.3129, 0.3879, 0.304], ["O", 0.2481, 0.6801, 0.08], ["Nd", 0.1487, 0.0164, 0.3305], ["O", 0.2769, 0.4162, 0.7502], ["Nd", 0.9451, 0.3087, 0.9161], ["Nd", 0.139, 0.5226, 0.0626], ["O", 0.1004, 0.7713, 0.7489], ["O", 0.9519, 0.6261, 0.0779], ["O", 0.0704, 0.9225, 0.9615], ["O", 0.3403, 0.1605, 0.8284], ["O", 0.8261, 0.1517, 0.8799], ["O", 0.5335, 0.551, 0.7023], ["O", 0.828, 0.7795, 0.5137], ["O", 0.5746, 0.1378, 0.1216], ["Nd", 0.5233, 0.4681, 0.3262], ["Nd", 0.6633, 0.3209, 0.0476], ["O", 0.4591, 0.6926, 0.2239], ["Nd", 0.1687, 0.0736, 0.0341], ["Nd", 0.687, 0.2493, 0.4513], ["Nd", 0.9423, 0.3971, 0.5615], ["O", 0.0499, 0.9048, 0.5057], ["Nd", 0.9584, 0.0223, 0.8325], ["O", 0.1337, 0.3649, 0.5249], ["O", 0.5371, 0.4382, 0.1228], ["O", 0.3097, 0.1369, 0.3007], ["Nd", 0.397, 0.7243, 0.4412], ["O", 0.3156, 0.4356, 0.0384], ["O", 0.0653, 0.0896, 0.6758], ["Nd", 0.6936, 0.1883, 0.763], ["O", 0.2851, 0.6362, 0.8629], ["O", 0.04, 0.494, 0.913], ["O", 0.8229, 0.9693, 0.6952], ["Nd", 0.9312, 0.0814, 0.5406], ["O", 0.3328, 0.1952, 0.0378], ["O", 0.0865, 0.8761, 0.2188], ["Nd", 0.6599, 0.8942, 0.5229], ["O", 0.3615, 0.2543, 0.6042], ["O", 0.5762, 0.0304, 0.8199], ["Nd", 0.2807, 0.8068, 0.199], ["O", 0.1971, 0.6943, 0.3614], ["O", 0.3764, 0.5291, 0.4455], ["Nd", 0.873, 0.5953, 0.9058], ["O", 0.0719, 0.127, 0.1804], ["O", 0.073, 0.1649, 0.412], ["Nd", 0.999, 0.7574, 0.3939], ["O", 0.5673, 0.2676, 0.891]]}, "run_times": ["r²SCAN and HSE06 on the channel's crystal in our DFT code (4 atoms): 11 s on 16 vCPUs (Intel Xeon).", "melt, quench and vibrations of the glass with PET-MAD, 6 runs (95 atoms): 1,860 to 2,078 s each on 4 vCPUs (AMD EPYC).", "r²SCAN relaxation of the glass in our DFT code, 6 runs (95 atoms): 143 to 691 s each on 16 vCPUs (AMD EPYC, Intel Xeon).", "levels of the glass in our DFT code, once with HSE06 and twice with dielectric-dependent PBE0, 6 runs (95 atoms): 255 to 420 s each on 16 vCPUs (AMD EPYC, Intel Xeon).", "melt and quench of the insulator on the channel with PET-MAD, 10 runs (277 atoms): 751 to 1,693 s each on 16 vCPUs (AMD EPYC, Intel Xeon).", "r²SCAN relaxation of the stack in our DFT code, 10 runs (367 atoms): 500 to 1,508 s each on 16 vCPUs (AMD EPYC, Intel Xeon)."]}